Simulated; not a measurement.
{"subject": "Diffusion of one Zn adatom at an A step (with a square microfacet) of Au(111)", "series": ["Adatoms at an A step (with a square microfacet) of Au(111), in which the adatom changes", "Zn adatoms at an A step (with a square microfacet) of metals' close-packed faces, in which the substrate's metal changes"], "substrate": "The cell has Au₈₀ and one adatom, in 11.60 × 11.96 Å at 90°, and is 24.9 Å high. It was cut from the fcc crystal (a = 4.101 Å in r²SCAN+rVV10), with close-packed rows along x, and its lowest 40 atoms are held. The slab is the vicinal (3 2 2) face, whose straight steps have no kinks and lie only four or five rows apart. The clean slab was relaxed in each semilocal method, also from one random shake, which found nothing lower by over 0.02 eV. No other reconstruction was tried, whatever the real face does.", "method": {"r²SCAN+rVV10": "Plane-wave PAW in the DFT code, with a cutoff of 450 eV (the middle of a smooth one), 3 × 3 k-points centred on Γ, Gaussian smearing of 0.15 eV extrapolated to zero, and a dipole correction. Sites and saddles were run without spin, unless a test of each found a lower magnetic state. Each site and saddle is converged to 0.03 eV/Å on DFT's own forces, and each saddle's DFT curvature along its path is negative or nearly zero, unless a doubt says otherwise. Forces had an SCF tolerance of 1e-6 eV an atom, which is looser than the default. Each energy had the default, and the program's search for lower electronic states.", "PBEsol": "Converged in the same way at its own lattice constant (-0.4%), with a cutoff of 420 eV. Its points began at r²SCAN+rVV10's, and it had no search of its own for other sites or paths.", "RPBE": "Converged in the same way at its own lattice constant (+2.4%), with a cutoff of 420 eV. Its points began at r²SCAN+rVV10's, and it had no search of its own for other sites or paths.", "search": "The learned potential PET-MAD-S v1.6.0, corrected to this case's 35 r²SCAN+rVV10 points, proposed the structures. From 18 unlike places it found 7 sites and traced 8 paths between sites, and 3 exchanges with one surface atom, of which DFT followed the lowest if it came within about 0.6 eV of the hops. Every energy here is DFT's, but which sites a saddle joins, and the stability of each point in other directions, rest on that corrected potential.", "left_out": "The energies have no zero-point or thermal part, and no spin–orbit coupling. The cell is neutral, and the surface has no defects but those named."}, "known_errors": ["Against 5 measured barriers along steps, r²SCAN+rVV10's median error is 35% (0.27 eV), and against 10 measured Ehrlich–Schwoebel barriers it is 0.15 eV (120% of their mean size), with 0.68 eV the worst. PBEsol's are 39% and 136%, and RPBE's 30% and 98%. Always guessing the median measured value would err by 18% and 0.05 eV (44%), so both miss our marks. It was noticed afterwards that one measured descent probably counts from a trap at the step's brink. Counted so, r²SCAN+rVV10's median error falls to 0.10 eV (85%), which still misses. Real steps have kinks, at which descent can be easier. On flat faces, mostly of metals, r²SCAN+rVV10's barriers have a median error of 26% against 87 measurements, which misses our mark of 20%.", "Against 26 measured adsorption energies of metal atoms, nearly all on metals, r²SCAN+rVV10's median error is 26% (0.53 eV; always guessing the measured median gives 15%), and it binds too strongly in 21. That misses our mark of 10%.", "A harder search from other starts, begun on another potential, was made for 7 random cases of this sort (1 slower one had not ended, and may do worse). It changed none of 27 barriers by over 0.03 eV, and 1 more had a value in only one of the searches. Rearranged structures are only met by chance, and it met one over 0.1 eV below the usual search's lowest in none of those cases.", "In 4 random cases at steps, one more layer with a finer k-mesh and more vacuum changed barriers by a mean of 0.02 eV (4% of their mean size) and at most 0.05 eV, and adsorption energies by a mean of 0.01 eV (1% or less of their mean size) and at most 0.01 eV. It changed one case's Ehrlich–Schwoebel barriers by more, from +0.09 to -0.06 eV by a hop, and from -0.07 to -0.16 by exchange. Wider terraces weren't tried. "], "meanings": "An adsorption energy is from the clean slab and the free atom, and is negative where the atom binds. The terrace's hop runs along the step, between the first and second rows behind the edge's own. A barrier for descending counts from the lowest site at the brink, or from the terrace's if the brink has none. An Ehrlich–Schwoebel barrier is the descent's saddle less that of the terrace's hop. In an exchange the adatom takes the place of an atom of the edge, and pushes it out to the step's foot. Exchange on the terrace and along the foot isn't covered, though on some (100) faces it is the terrace's easier move.", "energies_eV": {"barrier for hopping on the terrace": {"r²SCAN+rVV10": 0.119, "PBEsol": 0.119, "RPBE": 0.088}, "barrier for hopping along the step's foot": {"r²SCAN+rVV10": 0.539, "PBEsol": 0.548, "RPBE": 0.458}, "barrier for descending by a hop": {"r²SCAN+rVV10": 0.162, "PBEsol": 0.19, "RPBE": 0.087}, "Ehrlich–Schwoebel barrier, by a hop": {"r²SCAN+rVV10": -0.064, "PBEsol": -0.038, "RPBE": -0.122}, "barrier for descending by exchange": {"r²SCAN+rVV10": 0.057, "PBEsol": 0.126, "RPBE": 0.06}, "Ehrlich–Schwoebel barrier, by exchange": {"r²SCAN+rVV10": -0.17, "PBEsol": -0.103, "RPBE": -0.149}, "energy at the step's foot, from the terrace": {"r²SCAN+rVV10": -0.768, "PBEsol": -0.715, "RPBE": -0.554}, "adsorption energy at the step's foot": {"r²SCAN+rVV10": -2.191, "PBEsol": -2.082, "RPBE": -1.171}}, "agreement_between_methods": ["The barrier for hopping along the step's foot spans 0.090 eV among these 3 methods, or 17% of their mean size.", "The adsorption energy at the step's foot spans 1.020 eV among these 3 methods, or 56% of their mean size.", "Of descent by a hop and descent by exchange, descent by exchange is lower in r²SCAN+rVV10, PBEsol and RPBE.", "They agree on the sign of each energy that more than one of them gives."], "rates_per_second": {"about": "At 25, 100, 250 and 400 °C, for crossing one copy of that saddle from the site that its barrier counts from, by transition-state theory with no tunnelling or recrossing. Every method takes r²SCAN+rVV10's prefactors, which treat the adatom alone, on a held slab, as a quantum harmonic oscillator. The prefactors haven't been checked against measurements, and an error of 0.1 eV in a barrier changes a rate 49-fold at 25 °C and 5.6-fold at 400 °C.", "hopping on the terrace": {"prefactor": "1.9e12, 1.9e12, 1.9e12, 1.9e12 (from vibrations of 2.4, 3.0 and 4.7 THz at the site, and 3.8 and 4.7 THz across the saddle)", "note": "The barrier is under 3 kT from 100 °C in RPBE, and from 250 °C in r²SCAN+rVV10 and PBEsol. The motion is then no longer by separate hops, and the rate is only a scale.", "r²SCAN+rVV10": "1.9e10, 4.7e10, 1.4e11, 2.5e11", "PBEsol": "1.9e10, 4.7e10, 1.4e11, 2.5e11", "RPBE": "6.2e10, 1.2e11, 2.7e11, 4.2e11", "fastest_over_slowest": "3.3, 2.6, 2, 1.7"}, "hopping along the step's foot": {"prefactor": "4.9e12, 4.9e12, 4.8e12, 4.8e12 (from vibrations of 3.8, 4.1 and 4.6 THz at the site, and 3.0 and 5.1 THz across the saddle)", "r²SCAN+rVV10": "3.8e3, 2.6e5, 3.1e7, 4.4e8", "PBEsol": "2.7e3, 1.9e5, 2.5e7, 3.8e8", "RPBE": "8.9e4, 3.2e6, 1.9e8, 1.8e9", "fastest_over_slowest": "33, 16, 7.4, 4.7"}, "descending by a hop": {"prefactor": "2.5e12, 2.5e12, 2.5e12, 2.5e12 (from vibrations of 2.6, 3.2 and 4.8 THz at the site, and 3.5 and 4.5 THz across the saddle)", "note": "The barrier is under 3 kT from 100 °C in RPBE, and from 400 °C in r²SCAN+rVV10. The motion is then no longer by separate hops, and the rate is only a scale.", "r²SCAN+rVV10": "4.6e9, 1.6e10, 6.9e10, 1.5e11", "PBEsol": "1.5e9, 6.8e9, 3.7e10, 9.5e10", "RPBE": "8.5e10, 1.7e11, 3.6e11, 5.6e11", "fastest_over_slowest": "55, 25, 9.8, 5.9"}, "descending by exchange": {"prefactor": "1.9e12, 1.9e12, 1.9e12, 1.9e12 (assumed to be that for hopping on the terrace, so these rates may be tenfold off or more)", "note": "The barrier is under 3 kT from 25 °C in r²SCAN+rVV10 and RPBE, and from 250 °C in PBEsol. The motion is then no longer by separate hops, and the rate is only a scale.", "r²SCAN+rVV10": "2.1e11, 3.3e11, 5.4e11, 7.2e11", "PBEsol": "1.4e10, 3.8e10, 1.2e11, 2.2e11", "RPBE": "1.9e11, 3.0e11, 5.1e11, 6.8e11", "fastest_over_slowest": "15, 8.5, 4.6, 3.3"}}, "sites_and_saddles_in_r²SCAN+rVV10": {"terrace site": {"nearest_neighbours_A": "2 Au at 2.53, 1 Au at 2.57", "distance_beyond_the_edge's_row_A": -4.14, "height_over_the_edge's_row_A": 2.04, "most_displaced_atom_of_the_slab": "Au, by 0.09 Å", "adatom's_Bader_charge_e": 0.45, "adatom's_Hirshfeld_moment_muB": 0.0, "change_in_the_work_function_eV": -0.32, "atoms_around_the_adatom_A": "Zn 0.00 0.00 0.00; Au 1.54 0.27 -1.99; Au -1.54 0.27 -1.99; Au 0.00 -2.13 -1.44; Au 0.00 2.63 -2.40; Au -2.92 -2.12 -1.48; Au 2.93 -2.12 -1.48"}, "saddle on the terrace": {"energy_over_the_terrace_site_eV": 0.119, "nearest_neighbours_A": "2 Au at 2.48", "distance_beyond_the_edge's_row_A": -3.54, "height_over_the_edge's_row_A": 2.01, "most_displaced_atom_of_the_slab": "Au, by 0.26 Å", "adatom's_Bader_charge_e": 0.44, "adatom's_Hirshfeld_moment_muB": 0.0, "change_in_the_work_function_eV": -0.32, "adatom's_rough_share_of_the_motion_along_the_path": 0.92, "atoms_around_the_adatom_A": "Zn 0.00 0.00 0.00; Au 0.82 0.93 -2.15; Au -0.81 -1.71 -1.61; Au 2.14 -1.47 -1.48; Au -2.10 0.79 -1.98; Au -0.70 3.23 -2.50"}, "site at the brink": {"energy_over_the_terrace_site_eV": -0.107, "nearest_neighbours_A": "2 Au at 2.52, 1 Au at 2.56", "distance_beyond_the_edge's_row_A": -0.52, "height_over_the_edge's_row_A": 1.89, "most_displaced_atom_of_the_slab": "Au, by 0.16 Å", "adatom's_Bader_charge_e": 0.43, "adatom's_Hirshfeld_moment_muB": 0.0, "change_in_the_work_function_eV": -0.33, "atoms_around_the_adatom_A": "Zn 0.00 0.00 0.00; Au 1.56 -0.99 -1.71; Au -1.56 -0.98 -1.71; Au 0.00 1.54 -2.05; Au 2.90 1.50 -2.04; Au -2.91 1.50 -2.05; Au 0.00 -0.93 -4.09"}, "saddle of the descent by a hop": {"energy_over_the_terrace_site_eV": 0.055, "nearest_neighbours_A": "2 Au at 2.49", "distance_beyond_the_edge's_row_A": 1.28, "height_over_the_edge's_row_A": 1.56, "most_displaced_atom_of_the_slab": "Au, by 0.15 Å", "adatom's_Bader_charge_e": 0.38, "adatom's_Hirshfeld_moment_muB": 0.0, "change_in_the_work_function_eV": -0.31, "adatom's_rough_share_of_the_motion_along_the_path": 0.99, "atoms_around_the_adatom_A": "Zn 0.00 0.00 0.00; Au 1.57 0.88 -1.72; Au -1.57 0.88 -1.72; Au 0.00 3.28 -2.12; Au 1.45 -1.52 -3.41; Au -1.45 -1.52 -3.41"}, "saddle of the descent by exchange": {"energy_over_the_terrace_site_eV": -0.051, "nearest_neighbours_A": "1 Au at 2.43, 1 Au at 2.47, 1 Au at 2.64, 1 Au at 2.92", "distance_beyond_the_edge's_row_A": -0.68, "height_over_the_edge's_row_A": 1.56, "most_displaced_atom_of_the_slab": "Au, by 0.83 Å", "adatom's_Bader_charge_e": 0.48, "adatom's_Hirshfeld_moment_muB": 0.0, "change_in_the_work_function_eV": -0.23, "adatom's_rough_share_of_the_motion_along_the_path": 0.41, "atoms_around_the_adatom_A": "Zn 0.00 0.00 0.00; Au -1.22 -1.66 -1.30; Au 0.80 1.57 -1.73; Au 2.08 -0.93 -1.33; Au -2.09 1.24 -1.62; Au 0.62 -1.05 -3.70"}, "site at the step's foot": {"energy_over_the_terrace_site_eV": -0.768, "nearest_neighbours_A": "2 Au at 2.54, 2 Au at 2.60, 1 Au at 2.80", "distance_beyond_the_edge's_row_A": 2.23, "height_over_the_edge's_row_A": -0.25, "most_displaced_atom_of_the_slab": "Au, by 0.24 Å", "adatom's_Bader_charge_e": 0.57, "adatom's_Hirshfeld_moment_muB": 0.0, "change_in_the_work_function_eV": -0.11, "atoms_around_the_adatom_A": "Zn 0.00 0.00 0.00; Au 1.59 -0.28 -1.96; Au -1.59 -0.28 -1.96; Au 1.45 2.15 -0.09; Au -1.45 2.15 -0.09; Au 0.00 -2.52 -1.21; Au 0.00 2.18 -2.56"}, "saddle along the step's foot": {"energy_over_the_terrace_site_eV": -0.229, "nearest_neighbours_A": "1 Au at 2.47, 1 Au at 2.66, 1 Au at 2.73, 1 Au at 2.74", "distance_beyond_the_edge's_row_A": 3.08, "height_over_the_edge's_row_A": -0.21, "most_displaced_atom_of_the_slab": "Au, by 0.43 Å", "adatom's_Bader_charge_e": 0.53, "adatom's_Hirshfeld_moment_muB": 0.0, "change_in_the_work_function_eV": -0.18, "adatom's_rough_share_of_the_motion_along_the_path": 0.92, "atoms_around_the_adatom_A": "Zn 0.00 0.00 0.00; Au 0.00 0.59 -2.40; Au 0.00 2.65 -0.31; Au 1.42 -1.82 -1.46; Au -1.43 -1.82 -1.46; Au 2.93 0.53 -2.04; Au -2.93 0.53 -2.04; Au 2.90 2.89 -0.38; Au -2.90 2.89 -0.39"}}, "clean_surface": {"work_function_eV": {"r²SCAN+rVV10": 5.18, "PBEsol": 5.22, "RPBE": 4.96}}, "free_atom": {"moment_muB": {"r²SCAN+rVV10": 0.0, "PBEsol": 0.0, "RPBE": 0.0}}, "run_times": ["r²SCAN+rVV10 relaxation of a bulk metal in the DFT code (1 atoms): 8 s on 8 vCPUs (AMD EPYC).", "r²SCAN+rVV10 relaxation of a clean slab (80 atoms): 955 s on 16 vCPUs (Intel Xeon).", "search for sites and paths on the learned potential PET-MAD-S v1.6.0 (81 atoms): 657 s on 8 vCPUs (AMD EPYC).", "r²SCAN+rVV10 single points that steer the search in the DFT code, 5 runs (81 atoms): 13 to 24 s each on one H100.", "search for sites and paths on the learned potential PET-MAD-S v1.6.0, corrected to the DFT points so far, 4 runs (81 atoms): 220 to 763 s each on 8 vCPUs (AMD EPYC, Intel Xeon).", "r²SCAN+rVV10 points that settle a minimum, and its search for lower states, in the DFT code, 5 runs (81 atoms): 40 to 48 s each on one H100.", "r²SCAN+rVV10 points that settle a saddle, and its search for lower states, in the DFT code, 4 runs (81 atoms): 45 to 64 s each on one H100.", "r²SCAN+rVV10 single point of a clean slab, with the search for lower states, in the DFT code (80 atoms): 1,278 s on 16 vCPUs (Intel Xeon).", "r²SCAN+rVV10 states of a free atom in the DFT code (1 atoms): 23 s on 8 vCPUs (AMD EPYC).", "r²SCAN+rVV10 single points for the adatom's vibrations in the DFT code, 6 runs (81 atoms): 25 to 32 s each on one H100.", "PBEsol relaxation of a bulk metal in the DFT code (1 atoms): 7 s on 8 vCPUs (AMD EPYC).", "PBEsol relaxation of a clean slab, 2 runs (80 atoms): 139 to 552 s each on 16 vCPUs (Intel Xeon).", "PBEsol single point of a clean slab, with the search for lower states, in the DFT code (80 atoms): 407 s on 16 vCPUs (AMD EPYC).", "PBEsol states of a free atom in the DFT code (1 atoms): 11 s on 8 vCPUs (AMD EPYC).", "PBEsol points that settle a minimum, and its search for lower states, in the DFT code, 3 runs (81 atoms): 28 to 41 s each on one H100.", "PBEsol points that settle a saddle, and its search for lower states, in the DFT code, 4 runs (81 atoms): 35 to 54 s each on one H100.", "RPBE relaxation of a bulk metal in the DFT code (1 atoms): 7 s on 8 vCPUs (AMD EPYC).", "RPBE relaxation of a clean slab, 2 runs (80 atoms): 68 to 495 s each on 16 vCPUs (AMD EPYC, Intel Xeon).", "RPBE single point of a clean slab, with the search for lower states, in the DFT code (80 atoms): 672 s on 16 vCPUs (Intel Xeon).", "RPBE states of a free atom in the DFT code (1 atoms): 7 s on 8 vCPUs (AMD EPYC).", "RPBE points that settle a minimum, and its search for lower states, in the DFT code, 3 runs (81 atoms): 33 to 40 s each on one H100.", "RPBE points that settle a saddle, and its search for lower states, in the DFT code, 4 runs (81 atoms): 36 to 43 s each on one H100."]}